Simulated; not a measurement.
{"formula": "CsBaCuBr4", "space_group": "P2_1/m", "property": "relaxed structure and formation energy", "method": {"name": "r²SCAN+rVV10", "program": "dft"}, "notes": ["The hull is built from a list of measured and predicted phases of these elements, in the same method. Most of those were relaxed by a learned potential and then loosely by DFT, which in a few left the potential's cell as it was.", "In our tests the cohesive energies of 22 transition metals missed by 0.4 eV per atom on average, and a compound carries its elements' errors in proportion.", "A label such as Br1 counts that element's sites, in the structure's order.", "The formation energy is relative to bcc Cs, bcc Ba, fcc Cu and solid Br₂.", "Our list of phases has no other structure of this formula, so none was compared.", "r²SCAN binds monovalent Cu in halides too weakly against divalent Cu and the metal, by 0.3 to 0.5 eV for each Cu atom in our tests against measurement. So it makes the real CuCl, CuBr and CuI unstable, and halides with less Cu too stable.", "r²SCAN+rVV10 puts Cu's and Ag's filled d levels too high, so such a compound's gap is typically 1 to 2 eV too narrow, and can close."], "structure": {"cell": {"a": 6.577, "b": 7.492, "c": 10.254, "beta": 114.02}, "sites": [["Cs", "2e", 0.2178, 0.25, 0.4272], ["Ba", "2e", 0.2815, 0.25, 0.9502], ["Cu", "2e", 0.6833, 0.25, 0.7964], ["Br", "2e", 0.8654, 0.25, 0.6383], ["Br", "2e", 0.8847, 0.25, 0.0568], ["Br", "4f", 0.4438, 0.5129, 0.7587]], "relaxed_in": "r²SCAN+rVV10", "before_relaxation": {"source": "a calculated one from the Alexandria database", "space_group": "P2_1/m", "cell": {"a": 7.187, "b": 7.556, "c": 10.046, "beta": 109.74}, "sites": [["Cs", "2e", 0.2426, 0.25, 0.4373], ["Ba", "2e", 0.2653, 0.25, 0.946], ["Cu", "2e", 0.7146, 0.25, 0.8166], ["Br", "2e", 0.8937, 0.25, 0.6488], ["Br", "2e", 0.9069, 0.25, 0.0723], ["Br", "4f", 0.4827, 0.5052, 0.7757]]}}, "values": {"formation_energy_eV_per_atom": -1.785, "energy_above_hull_meV_per_atom": 8, "cohesive_energy_eV_per_atom": 3.65, "band_gap_eV": 2.96, "gap_is_direct": false, "least_direct_gap_eV": 2.99, "density_g_per_cm3": 4.7, "volume_Å3_per_atom": 32.97, "magnetic_order": "none", "dimensions_of_bonding": 3, "is_polar": false, "nearest_neighbours_Å": {"Cu–Br": 2.38, "Ba–Br": 3.21, "Cs–Br": 3.53}, "neighbours": {"Cs": "11 Br at 3.53 to 4.36 Å and 1 Cu at 3.78 Å", "Ba": "9 Br at 3.21 to 3.89 Å and 2 Cu at 3.59 Å", "Cu": "4 Br (1 at 2.38 and 3 at 2.45 Å) [CuBr₄ tetrahedron, angles 101 to 123°]", "Br1": "1 Cu at 2.38 Å, 1 Ba at 3.26 Å and 4 Cs (1 at 3.76, 2 at 3.81 and 1 at 3.91 Å)", "Br2": "1 Cu at 2.45 Å, 4 Ba (1 at 3.21, 1 at 3.66 and 2 at 3.89 Å) and 1 Cs at 3.53 Å", "Br3": "1 Cu at 2.45 Å, 2 Ba at 3.25 and 3.31 Å and 3 Cs (1 at 3.68, 1 at 3.90 and 1 at 4.36 Å)"}, "lowest_mixture_of_other_formulas": [{"formula": "CsBa2Br5", "space_group": "P2_1/c", "share_of_atoms": 0.571, "formation_energy_eV_per_atom": -2.438, "structure_is_from": "the Materials Project"}, {"formula": "CsCu2Br4", "space_group": "I4/m", "share_of_atoms": 0.286, "formation_energy_eV_per_atom": -0.904, "structure_is_from": "Alexandria"}, {"formula": "Cs3Cu2Br5", "space_group": "Pnma", "share_of_atoms": 0.102, "formation_energy_eV_per_atom": -1.389, "structure_is_from": "the Materials Project"}, {"formula": "Cu", "share_of_atoms": 0.041}], "energy_above_that_mixture_meV_per_atom": 8}, "notes_on_the_results": {"notes": ["DFT reaches this structure both by itself and after a learned potential has taken the relaxation's first steps. No distortion of lower symmetry was looked for, except any that an order of spins or orbitals brings, so the crystal may be unstable against one.", "Through its 9 Br, Ba shares faces with 2 Ba and 1 Cu, edges with 2 Ba and 3 Cu, and corners with 4 Ba. Through its 4 Br, Cu shares a face with 1 Ba, and edges with 3 Ba. That count leaves out Cs.", "No moments survive from a start with parallel spins.", "The band gap is indirect, from the zone-boundary point k = (0.5, 0, 0) to Γ. The least direct gap lies at Γ. Here k is in the reciprocal axes of the conventional cell."], "on_the_method": {"known_error": "On compounds with a large volume per atom in our tests, it missed measured formation enthalpies by 0.06 eV per atom and volumes by 1.7% on average. Its competing phases and elements may have used any of our builds. Put on one zero, their energies agreed within 0.13 meV per atom in nine of ten, but about one magnetic run in fifty ended in another state."}}, "run_times": {"relaxation_and_ground_state": ["The learned potential PET-MAD, first guess at the structure, which DFT may not use (14 atoms): 9 s on 4 vCPUs (AMD EPYC).", "r²SCAN+rVV10 single point (14 atoms, 24 k-points, spin-polarised): 12 s on 4 vCPUs (AMD EPYC).", "r²SCAN+rVV10 single point, 2 runs (14 atoms): 9 s (24 k-points, spin-polarised) and 11 s (90 k-points) on 16 vCPUs (Intel Xeon).", "r²SCAN+rVV10 relaxation, 3 runs (14 atoms): from 5 s (18 k-points, 2 steps) to 17 s (24 k-points, 7 steps) on 16 vCPUs, summing to 35 s.", "r²SCAN+rVV10 single point with band energies, 2 runs (14 atoms, 24 k-points): 8 s (bands at 21 k-points) and 14 s (bands at 81 k-points) on 16 vCPUs (Intel Xeon).", "Together these used 22 vCPU-minutes."]}}